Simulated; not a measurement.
{"formula": "CdCN3H6Br3", "space_group": "C2/c", "property": "Seebeck coefficient against doping and temperature", "of": {"carriers": "holes"}, "method": {"name": "Boltzmann equation at a constant relaxation time, on r²SCAN's bands with spin–orbit coupling and without rVV10", "program": "The DFT code and BoltzTraP2 26.3.1", "known_error": "In our only tests with gaps over 1 eV in r²SCAN, on three oxides and TiCoSb, whose gaps reach 2.2 eV, it fell short of all 14 measured coefficients, typically by a third. Our checks add no k-points between the lines that a note describes, so a value can occasionally be off by several times what they show, above all where many bands cross near an edge, as in a supercell."}, "notes": ["Each mass is that of one parabolic band with as many holes and the same conductivity or Seebeck coefficient.", "While one sign of carrier conducts, the coefficient depends on how the relaxation time changes with energy, and not on its length. The second set of values has scattering in proportion to the density of states, which in doped crystals missed measurements by more, nearly always falling short, and sometimes had the wrong sign.", "The highest power factor is sought among the dopings of 10¹⁷ to 10²¹ per cm³ that give the coefficient the carriers' own sign, and leave the Fermi level within 0.5 eV of the gap.", "Doping only moves the Fermi level in the static crystal's bands, which is crude at 10²¹ per cm³. Phonon drag and polarons are left out, and whether the crystal can be so doped or so heated isn't calculated.", "The remaining notes are on the crystal's structure and ground state.", "The gap in r²SCAN+rVV10 is typically 20 to 30% too narrow, by our tests."], "caution": "Some of these results are doubtful; see the notes after them.", "values": {"net_doping_per_cm3": [1e+18, 1e+19, 1e+20, 1e+21], "seebeck_coefficient_microvolt_per_K": {"300 K": [720, 522, 323, 119], "600 K": [756, 558, 358, 155], "900 K": [783, 585, 386, 186]}, "seebeck_coefficient_with_scattering_by_density_of_states_microvolt_per_K": {"300 K": [709, 511, 313, 115], "600 K": [749, 550, 352, 148], "900 K": [774, 576, 377, 175]}, "seebeck_coefficient_by_axis_microvolt_per_K": {"best conducting": {"300 K": [722, 523, 324, 119], "600 K": [754, 555, 356, 151], "900 K": [778, 580, 381, 179]}, "second": {"300 K": [702, 504, 306, 114], "600 K": [781, 582, 385, 194], "900 K": [826, 627, 429, 234]}, "third": {"300 K": [718, 520, 321, 122], "600 K": [767, 568, 370, 170], "900 K": [803, 604, 406, 208]}}, "conductivity_over_relaxation_time_1e18_per_ohm_m_s": {"300 K": [0.011, 0.11, 1.1, 9.8], "600 K": [0.0074, 0.074, 0.73, 6.4], "900 K": [0.0051, 0.051, 0.51, 4.5]}, "conductivity_over_relaxation_time_by_axis_1e18_per_ohm_m_s": {"best conducting": {"300 K": [0.03, 0.3, 3.0, 26], "600 K": [0.02, 0.2, 1.9, 17], "900 K": [0.013, 0.13, 1.3, 12]}, "second": {"300 K": [0.0022, 0.022, 0.22, 1.7], "600 K": [0.0015, 0.015, 0.15, 1.3], "900 K": [0.0012, 0.012, 0.12, 1.1]}, "third": {"300 K": [0.0015, 0.015, 0.15, 1.3], "600 K": [0.001, 0.01, 0.1, 0.9], "900 K": [0.00076, 0.0076, 0.075, 0.69]}}, "fermi_level_below_the_valence_band_top_eV": {"300 K": [-0.17, -0.11, -0.05, 0.03], "600 K": [-0.38, -0.26, -0.14, -0.01], "900 K": [-0.61, -0.43, -0.25, -0.06]}, "conductivity_mass_in_electron_masses": {"300 K": [2.5, 2.5, 2.5, 2.9], "600 K": [3.8, 3.8, 3.8, 4.4], "900 K": [5.5, 5.5, 5.6, 6.3]}, "seebeck_mass_in_electron_masses": {"300 K": [5.8, 5.8, 5.7, 4.4], "600 K": [3.8, 3.8, 3.8, 3.2], "900 K": [3.1, 3.1, 3.1, 2.8]}, "highest_power_factor_over_relaxation_time_1e10_W_per_m_K2_s": {"300 K": 18, "600 K": 16, "900 K": 16}, "doping_at_that_power_factor_per_cm3": {"300 K": 5e+20, "600 K": 6e+20, "900 K": 9e+20}, "seebeck_coefficient_at_that_power_factor_microvolt_per_K": {"300 K": 188, "600 K": 200, "900 K": 199}, "gap_of_these_bands_eV": 3.81}, "structure": {"cell": {"a": 7.485, "b": 16.023, "c": 7.387, "beta": 109.73}, "sites": [["Cd", "4e", 0, 0.0493, 0.25], ["C", "4e", 0, 0.6855, 0.25], ["N", "4e", 0, 0.7685, 0.25], ["N", "8f", 0.0191, 0.3561, 0.9109], ["H", "8f", 0.0074, 0.1997, 0.8701], ["H", "8f", 0.0243, 0.3254, 0.0321], ["H", "8f", 0.0347, 0.4187, 0.9151], ["Br", "4e", 0, 0.2108, 0.25], ["Br", "8f", 0.2376, 0.0449, 0.6461]], "relaxed_in": "r²SCAN+rVV10", "starting_structure": "a calculated one from the Materials Project"}, "ground_state": {"method": "r²SCAN+rVV10", "program": "dft", "energy_above_hull_meV_per_atom": 20, "magnetic_order": "none"}, "notes_on_the_results": {"notes": ["The bands have a gap of 3.81 eV, against a gap of 3.84 eV without spin–orbit coupling.", "Within 0.3 eV of their top, the valence bands have maxima at a point near k = (0.22, 0.95, 0.4) (2 valleys), at Γ (one valley), at a point near k = (0.08, 0.98, −0.23) (2 valleys, 0.12 eV lower), at Γ (one valley, 0.14 eV lower) and further off at other points. Here k is in the reciprocal axes of the conventional cell. Valleys with a barrier of under 15 meV between them count as one. Where two bands cross, the interpolation can make the crossing look like a valley.", "The sums count the calculated bands' states within 1.2 eV of the band edges, with BoltzTraP2's limit on the Fermi function's argument (fd._FD_XMAX) set to 60. For the second set, our script finds the mean squared velocity at each energy in bins of 0.005 meV, on up to eight randomly shifted k-meshes.", "BoltzTraP2 interpolated the bands from 628 k-points that symmetry leaves distinct, and misses further points near the edges by about 2 meV. The crystal's lattice planes lie up to 8.0 Å apart, so each k-point near a band edge was put on a line of 12 across the zone, at right angles to those planes. As a check, the sums were repeated with lines of half as many, and with a Fourier series that is smoother from one line to the next, each time with other random shifts. That changes the given tables of Seebeck coefficients and conductivities by 1% or less, with a coefficient's size taken as at least 86 μV/K and at most 500.", "The values without an axis are for grains of all orientations side by side. In so low a symmetry the axes are the conductivity's principal ones, which are found anew at each doping and temperature. It can conduct under 5% as well along the third as it does at best, so the coefficient there is of little use."]}, "run_times": {"this_property": ["r²SCAN single point (28 atoms, 3×3×3 k-mesh): 15 s on 4 vCPUs (AMD EPYC).", "r²SCAN single point (28 atoms, 108 k-points): 10 s on 16 vCPUs (AMD EPYC).", "r²SCAN single point with band energies, 3 runs (28 atoms, 3×3×3 k-mesh): from 8 s (bands at 15 k-points) to 13 s (bands at 81 k-points) on 16 vCPUs (AMD EPYC), summing to 30 s.", "r²SCAN+SOC single point with band energies, 3 runs (28 atoms, 3×3×3 k-mesh): from 39 s (bands at 38 k-points) to 97 s (bands at 163 k-points) on 16 vCPUs (Intel Xeon), summing to 3.1 min.", "r²SCAN+SOC single point with band energies, 2 runs (28 atoms, 3×3×3 k-mesh, bands at 205 k-points): 1.9 to 2.7 min each on 16 vCPUs (Intel Xeon).", "BoltzTraP2, band interpolation and Boltzmann transport, 3 runs (28 atoms, 17 bands): from 22 s (628 irreducible k-points) to 25 s (389 irreducible k-points) on 4 vCPUs (Intel Xeon), summing to 70 s.", "BoltzTraP2, band interpolation and search for valleys (28 atoms, 17 bands, 224 irreducible k-points): 2 s on 4 vCPUs (AMD EPYC).", "Together these used 2.3 vCPU-hours."]}}